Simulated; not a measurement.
{"formula": "MgBr2", "space_group": "P-3m1", "property": "relaxed structure and ground state", "method": {"name": "r²SCAN+rVV10", "program": "dft", "in_general": "The crystal is relaxed with density functional theory in a plane-wave PAW code, using r²SCAN+rVV10, with spin. That is r²SCAN, a meta-GGA functional, with the nonlocal rVV10 term for dispersion forces. DFT starts from a learned potential's guess (PET-MAD or PET-OMat) where that lies near the starting structure, and from the starting structure too where the guess goes far. A few collinear magnetic orders are tried wherever a moment survives, and the relaxation keeps the starting symmetry unless such an order lowers it. All this is at 0 K, for perfectly ordered crystals, without zero-point energy, spin–orbit coupling or a Hubbard U."}, "values": {"volume_Å3_per_atom": 26.49, "density_g_per_cm3": 3.85, "formation_energy_eV_per_atom": -1.71, "cohesive_energy_eV_per_atom": 3.3, "band_gap_eV": 5.12, "least_direct_gap_eV": 5.12, "magnetic_order": "none"}, "structure": {"cell": {"a": 3.828, "c": 6.262}, "sites": [["Mg", "1a", 0, 0, 0], ["Br", "2d", "1/3", "2/3", 0.2395]], "relaxed_in": "r²SCAN+rVV10", "starting_structure": "a calculated one from the Materials Project", "before_relaxation": {"space_group": "P-3m1", "cell": {"a": 3.857, "c": 6.402}, "sites": [["Mg", "1a", 0, 0, 0], ["Br", "2d", "1/3", "2/3", 0.2335]]}}, "measured": ["Measured at an unlisted temperature: a = 3.810 Å and c = 6.260 Å (Wyckoff, Crystal Structures, volume 1, 1963; COD 9009107). The relaxed volume is 1.0% larger. Only the cell is compared, since that entry's coordinates are uncertain."], "notes_on_the_results": {"notes": ["Relaxed MgBr₂: space group P-3m1, 3 atoms in the primitive cell, 26.49 Å³ per atom, 3.85 g/cm³", "Neighbours: Mg has 6 Br at 2.67 Å [MgBr₆ octahedron]. Br has 3 Mg at 2.67 Å. The shortest Mg–Mg distance is 3.83 Å.", "The strongest bonds, judged by their lengths, form layers, and the shortest contact between those is Br–Br at 3.94 Å.", "Formation energy: −1.710 eV per atom, from hcp Mg (space group P6_3/mmc) and solid Br₂ (space group Cmce).", "Magnetism: no moments survive from a start with parallel spins.", "Band gap (r²SCAN+rVV10): 5.12 eV, direct, at Γ."]}, "run_times": {"this_calculation": ["r²SCAN+rVV10 single point (3 atoms, 144 k-points, spin-polarised): 3 s on 4 vCPUs (AMD EPYC).", "r²SCAN+rVV10 relaxation, 2 runs (3 atoms): 4 s (144 k-points, 6 steps) and 5 s (576 k-points, 3 steps) on 4 vCPUs (AMD EPYC).", "r²SCAN+rVV10 single point with band energies, 2 runs (3 atoms, 144 k-points): 3 s (bands at 4 k-points) and 4 s (bands at 125 k-points) on 4 vCPUs (AMD EPYC).", "Together these used 76 vCPU-seconds."]}}